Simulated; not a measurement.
{"formula": "Fe2NbS3", "space_group": "P2_1/m", "property": "relaxed structure and formation energy", "method": {"name": "r²SCAN+rVV10", "program": "dft", "known_error": "On layered crystals in our tests, it missed measured formation enthalpies by 0.08 eV per atom and volumes by 1.9% on average. Its competing phases and elements may have used any of our builds. Put on one zero, their energies agreed within 0.13 meV per atom in nine of ten, but about one magnetic run in fifty ended in another state."}, "notes": ["The hull is built from a list of measured and predicted phases of these elements, in the same method. Most of those were relaxed by a learned potential and then loosely by DFT, which in a few left the potential's cell as it was.", "In our tests the cohesive energies of 22 transition metals missed by 0.4 eV per atom on average, and a compound carries its elements' errors in proportion.", "The states at the Fermi level are averaged over about 0.1 eV.", "A label such as Fe1 counts that element's sites, in the structure's order.", "The formation energy is relative to ferromagnetic bcc Fe, bcc Nb and orthorhombic S₈.", "Our list of phases has no other structure of this formula, so none was compared.", "Without a U, r²SCAN+rVV10 can turn an insulating sulfide or selenide with moments into a metal, as r²SCAN did GaV₄S₈ in our tests, though most such metals had no gap in HSE06 either.", "r²SCAN+rVV10 can give a metal moments that are too large, or that the real one lacks, and can choose the wrong order.", "r²SCAN puts the magnetic metals Cr, Fe and Co too low in energy beside many of their compounds, so this crystal's energy above the hull may be too high."], "caution": "Some of these results are doubtful; see the notes after them.", "values": {"formation_energy_eV_per_atom": -0.703, "energy_above_hull_meV_per_atom": 154, "cohesive_energy_eV_per_atom": 5.01, "band_gap_eV": 0.0, "states_at_fermi_level_per_eV_per_atom": 0.18, "unenhanced_sommerfeld_coefficient_mJ_per_K2_per_mol_of_atoms": 0.42, "density_g_per_cm3": 4.54, "volume_Å3_per_atom": 18.32, "magnetic_order": "ferrimagnetic", "kind_of_order_is_decided_in_this_method": false, "net_moment_μB_per_formula_unit": 4.96, "dimensions_of_bonding": 2, "is_polar": false, "nearest_neighbours_Å": {"Fe–S": 2.31, "Nb–S": 2.41}, "neighbours": {"Fe1": "4 S (2 at 2.36, 1 at 2.37 and 1 at 2.49 Å), 2 Fe at 2.39 Å and 3 Nb (1 at 2.79 and 2 at 2.89 Å)", "Fe2": "4 S (1 at 2.31, 2 at 2.33 and 1 at 2.34 Å), 2 Fe at 2.56 Å and 2 Nb at 2.66 Å [FeS₄ tetrahedron, angles 94 to 116°]", "Nb": "5 S (1 at 2.41, 2 at 2.47 and 2 at 2.57 Å), 5 Fe (2 at 2.66, 1 at 2.79 and 2 at 2.89 Å) and 2 Nb at 3.42 Å", "S1": "3 Fe (2 at 2.33 and 1 at 2.34 Å) and 1 Nb at 2.41 Å", "S2": "3 Fe (2 at 2.36 and 1 at 2.49 Å) and 2 Nb at 2.57 Å", "S3": "2 Fe at 2.31 and 2.37 Å and 2 Nb at 2.47 Å"}, "lowest_mixture_of_other_formulas": [{"formula": "FeNb3S6", "space_group": "P6_322", "share_of_atoms": 0.556, "formation_energy_eV_per_atom": -1.224, "structure_is_from": "the Materials Project"}, {"formula": "FeS", "space_group": "P4/nmm", "share_of_atoms": 0.333, "formation_energy_eV_per_atom": -0.532, "structure_is_from": "the Materials Project"}, {"formula": "Fe", "share_of_atoms": 0.111}], "energy_above_that_mixture_meV_per_atom": 154}, "structure": {"cell": {"a": 6.893, "b": 3.415, "c": 9.469, "beta": 99.58}, "sites": [["Fe", "2e", 0.0556, 0.25, 0.4281], ["Fe", "2e", 0.5965, 0.25, 0.085], ["Nb", "2e", 0.2574, 0.25, 0.7092], ["S", "2e", 0.5902, 0.25, 0.8369], ["S", "2e", 0.7177, 0.25, 0.4899], ["S", "2e", 0.9278, 0.25, 0.1793]], "relaxed_in": "r²SCAN+rVV10", "before_relaxation": {"source": "a guess, made by putting other elements into a known structure and scaling its cell", "space_group": "P2_1/m", "cell": {"a": 7.366, "b": 3.35, "c": 9.798, "beta": 106.17}, "sites": [["Fe", "2e", 0.0435, 0.25, 0.4316], ["Fe", "2e", 0.5961, 0.25, 0.0844], ["Nb", "2e", 0.238, 0.25, 0.7125], ["S", "2e", 0.5748, 0.25, 0.8318], ["S", "2e", 0.7176, 0.25, 0.4731], ["S", "2e", 0.9266, 0.25, 0.1791]]}}, "notes_on_the_results": {"notes": ["DFT reaches this structure both by itself and after a learned potential has taken the relaxation's first steps. No distortion of lower symmetry was looked for, except any that an order of spins or orbitals brings, so the crystal may be unstable against one.", "Through its 4 S, Fe1 shares edges with 2 Fe and 3 Nb, and corners with 3 Fe (Fe–S–Fe 93 to 124°) and 2 Nb. Through its 4 S, Fe2 shares edges with 2 Fe and 2 Nb, and corners with 3 Fe (Fe–S–Fe 94 to 124°) and 1 Nb. Through its 5 S, Nb shares edges with 5 Fe and 2 Nb, and corners with 3 Fe.", "The strongest bonds, judged by their lengths, form layers, and the shortest contact between those is S–S at 3.49 Å.", "The magnetic order is undecided, since the lowest states are too close to rank with confidence.", "It has no gap, as the valence and conduction bands overlap, by at least 0.24 eV."]}, "run_times": {"relaxation_and_ground_state": ["The learned potential PET-OMat, first guess at the structure, which DFT may not use (12 atoms): 10 s on 4 vCPUs (AMD EPYC).", "r²SCAN+rVV10 single point, 2 runs (12 atoms, 48 k-points, spin-polarised): 54 to 56 s each on 4 vCPUs (AMD EPYC).", "r²SCAN+rVV10 single point, 2 runs (12 atoms, spin-polarised, light settings): 20 s (210 k-points) and 22 s (192 k-points) on 16 vCPUs (AMD EPYC).", "r²SCAN+rVV10 relaxation, 16 runs (spin-polarised): from 9 s (12 atoms, 72 k-points, 2 steps) to 2.0 min (24 atoms, 100 k-points, 9 steps) on 16 vCPUs (AMD EPYC), summing to 13 min.", "r²SCAN+rVV10 single point, 36 runs (light settings): from 6 s (12 atoms, 210 k-points) to 27 s (24 atoms, 96 k-points, spin-polarised) on 16 vCPUs (AMD EPYC), summing to 9.2 min.", "r²SCAN+rVV10 single point with band energies, 2 runs (12 atoms, 432 k-points, spin-polarised): 27 s (bands at 35 k-points) and 41 s (bands at 296 k-points) on 16 vCPUs (AMD EPYC).", "Together these used 6.6 vCPU-hours."]}}